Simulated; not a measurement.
{"formula": "K5WO6", "space_group": "C2/m", "property": "electric field gradients and quadrupole couplings", "method": {"name": "r²SCAN", "program": "dft", "known_error": "In our tests on 74 crystals, none a known magnet or with a U, 83 quadrupole couplings lay typically 10% from the measured ones, but small ones can be far off, and in four salts with nearly degenerate d orbitals Fe's Mössbauer splittings were mostly 1.6 to 3 times too large."}, "notes": ["The gradients are for atoms at rest. Vzz is the tensor's principal value of largest size. A coupling is the size of eQVzz/h, for the isotope's tabulated quadrupole moment Q (Stone, IAEA, INDC(NDS)-0833, 2021). A site's number counts its element's sites in the structure's order.", "Spin–orbit coupling is left out, which can move the gradients at and beside W. In our tests it moved some heavy elements' by next to nothing, and Bi's in Bi₂Se₃ by over half.", "We haven't compared a gradient at W with measurement, so the known error doesn't cover it.", "The gradients are those of the magnetic state, whose order, uneven filling of the orbitals or slight distortion can give a site a gradient or an asymmetry that the structure's symmetry forbids. Where it makes a site's atoms differ, the largest is given. An NQR line leaves out the hyperfine field of that order, which would split it.", "The remaining notes are on the crystal's structure and ground state.", "Without a U, r²SCAN can turn an insulating oxide or halide with moments into a metal.", "r²SCAN can give a metal moments that are too large, or that the real one lacks, and can choose the wrong order."], "caution": "Some of these results are doubtful; see the notes after them.", "values": {"sites": {"K1": {"Vzz_1e21_V_per_m2": -7.3, "asymmetry": 0.47, "Vzz_axis": "at 32° to its shortest bond (to O)", "isotope": "39K", "quadrupole_coupling_size_MHz": 10.6, "highest_NQR_line_MHz": 5.51}, "K2": {"Vzz_1e21_V_per_m2": -3.66, "asymmetry": 0.49, "Vzz_axis": "at 23° to its shortest bond (to O)", "isotope": "39K", "quadrupole_coupling_size_MHz": 5.34, "highest_NQR_line_MHz": 2.78}, "K3": {"Vzz_1e21_V_per_m2": 4.4, "asymmetry": 0.04, "Vzz_axis": "at 66° to its shortest bond (to O)", "isotope": "39K", "quadrupole_coupling_size_MHz": 6.42, "highest_NQR_line_MHz": 3.21}, "W": {"Vzz_1e21_V_per_m2": -1.27, "asymmetry": 0.35}, "O1": {"Vzz_1e21_V_per_m2": 5.07, "asymmetry": 0.58, "isotope": "17O", "quadrupole_coupling_size_MHz": 3.14, "highest_NQR_line_MHz": 0.889}, "O2": {"Vzz_1e21_V_per_m2": 1.54, "asymmetry": 0.92, "isotope": "17O", "quadrupole_coupling_size_MHz": 0.952, "highest_NQR_line_MHz": 0.255}}}, "structure": {"cell": {"a": 6.393, "b": 10.952, "c": 6.218, "beta": 110.75}, "sites": [["K", "2a", 0, 0, 0], ["K", "4g", 0, 0.3292, 0], ["K", "4h", 0, 0.167, 0.5], ["W", "2d", 0, 0.5, 0.5], ["O", "4i", 0.3176, 0, 0.691], ["O", "8j", 0.189, 0.3751, 0.6946]], "relaxed_in": "r²SCAN", "starting_structure": "a calculated one from the Alexandria database"}, "ground_state": {"method": "r²SCAN", "program": "dft", "energy_above_hull_meV_per_atom": 92, "magnetic_order": "ferromagnetic", "kind_of_order_is_decided_in_this_method": false}, "notes_on_the_results": {"notes": ["At W, O1 and O2, a coarser mesh of k-points may change the gradient by up to a quarter, or by 0.04 × 10²¹ V/m² where it is small.", "Where the asymmetry is near 1, Vzz's sign and axis say little.", "The remaining notes are on the crystal's structure and ground state.", "The magnetic order is undecided, since the lowest states are too close to rank with confidence.", "The ground state's Fermi level lies about 0.2 eV below a gap of about 3.7 eV, with 1 hole between them for every 12 atoms."]}, "run_times": {"this_property": ["r²SCAN single point with electric field gradients, 2 runs (12 atoms, spin-polarised): 23 s (8×8×8 k-mesh) and 1.8 min (10×10×10 k-mesh) on 16 vCPUs."]}}